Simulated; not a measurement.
{"formula": "CaLu2O4", "space_group": "Pnma", "property": "point defect", "of": {"defect": "interstitial H"}, "method": {"name": "HSE06 supercell at one k-point, with the atoms held where r²SCAN left them after a search in PBEsol, and corrected for its size", "program": "VASP 6.6.1, with our DFT code for the band gap and the permittivities, and pydefect 0.10.1 for the correction", "known_error": "Hydrogen's levels were 0.09 eV from measured ones on average in eight semiconductors, though in wide gaps it came out deep where a shallow state is also seen."}, "notes": ["Charges from +1 to −1 were calculated, in a supercell of 84 atoms whose images lie 9.7 Å apart. There, at one mean-value k-point, away from Γ, VASP relaxed twelve defect structures with PBEsol, and then, with r²SCAN, the best at each charge that the defect held. A relaxation stops, often at its first step in the second functional, once it is predicted to gain under 4 meV more in the first or 8 meV in the second, and that gain is counted. One that runs out of steps may have up to 50 meV left. The size correction (after Kumagai and Oba) uses a static permittivity of 18 to 48 by axis.", "Only its likeliest places were calculated, so a lower one may have been missed. Only the nearest neighbours are listed, so longer bonds may be left out.", "The remaining notes are on the crystal's structure and ground state.", "The gap in r²SCAN is typically 20 to 30% too narrow, by our tests."], "caution": "Some of these results are doubtful; see the notes after them.", "values": {"host_band_gap_eV": 5.35, "stable_charges": null, "transition_levels": [{"charges": "+1/-1", "above_valence_band_eV": null, "below_conduction_band_eV": null}]}, "structure": {"cell": {"a": 9.692, "b": 3.285, "c": 11.549}, "sites": [["Ca", "4c", 0.2454, 0.25, 0.1489], ["Lu", "4c", 0.0769, 0.25, 0.8895], ["Lu", "4c", 0.0786, 0.25, 0.3876], ["O", "4c", 0.0781, 0.25, 0.5801], ["O", "4c", 0.2866, 0.25, 0.8185], ["O", "4c", 0.3685, 0.25, 0.5214], ["O", "4c", 0.491, 0.25, 0.2858]], "relaxed_in": "r²SCAN", "starting_structure": "a measured one from the Crystallography Open Database"}, "ground_state": {"method": "r²SCAN", "program": "our DFT code", "energy_above_hull_meV_per_atom": 32, "magnetic_order": "none"}, "notes_on_the_results": {"notes": ["VASP then ran HSE06 on two of the defect's structures and on the perfect cell, with the atoms held. Those are the states that were stable in r²SCAN or might become so, and the hybrid hasn't tested any other charge. The valence-band top is the perfect cell's highest level, moved by r²SCAN's step from its k-point to the true top, and the gap of 5.3 eV is HSE06's by our DFT code.", "As the Fermi level rises through the gap, the defect's charge seems to go from +1 to −1. (+1/−1) isn't settled: at a charge of 0, the search for a trapped electron found only one that has at most a quarter of its orbital on any one atom, and whose depth this method can't give. Such a carrier can still be a small polaron that one atom shares with its neighbours. By r²SCAN or r²SCAN+rVV10, with the self-interaction taken out, most that we examined had over two thirds of their orbital on seven atoms. Whatever that state's energy, the charges +1 and −1 cross 3.41 eV above the valence-band top and 1.93 eV below the conduction-band bottom, so the donor level is at least that deep. The charge of −1 may not be stable at all, since the state at a charge of 0 may lie lower.", "Counting from the valence-band top, the study from r²SCAN's energies, in the same gap, has (+1/−1) unsettled at 3.31 eV.", "At a charge of +1, it has 1 O at 1.03 Å. At a charge of −1, it has 1 Ca at 2.08 Å, 3 Lu at 2.11 to 2.30 Å and 5 O at 2.21 to 2.51 Å.", "HSE06 often makes so wide a gap too narrow, by a few tenths of an eV or, in the widest, by over 2 eV, so levels may lie further from one edge or both than is given, and one just inside the true gap may be missed."]}, "run_times": {"this_property": ["Our DFT code, r²SCAN single point (28 atoms, 24 k-points): 21 s on 4 vCPUs (Intel Xeon 6975P-C).", "Our DFT code, HSE06 single point (28 atoms, 12 k-points): 70 s on 16 vCPUs (Intel Xeon).", "Our DFT code, r²SCAN single point with band energies (28 atoms, 81 k-points, bands at 4 k-points): 30 s on 4 vCPUs (Intel Xeon 6975P-C).", "Our DFT code, r²SCAN DFPT Γ-point phonons, permittivity and Born charges with their ground state (28 atoms, 24 k-points, further k-points of its own for the field's response): 1.8 min on 16 vCPUs (AMD EPYC).", "pydefect, finite-size charge corrections, 20 runs: 2 to 7 s each on 4 vCPUs, summing to 58 s.", "Its runs, timed or not, include those on the perfect crystal, and the semilocal search for the defect's structures."]}}